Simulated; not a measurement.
{"formula": "MgHgCd2S4", "space_group": "I-42m", "property": "point defect", "of": {"defect": "In on Cd's site"}, "method": {"name": "HSE06 supercell at one k-point, with the atoms held where r²SCAN+rVV10 left them after a search in PBEsol, and corrected for its size", "program": "VASP 6.6.1, with our DFT code for the band gap and the permittivities, and pydefect 0.10.1 for the correction", "known_error": "Twenty donors' levels were 0.13 eV from measured ones on average, but the eight deeper than 0.1 eV were 0.3 off and the worst 1.2."}, "notes": ["Charges from +1 to −1 were calculated, in a supercell of 48 atoms whose images lie 10.9 Å apart. There, at one mean-value k-point, away from Γ, VASP relaxed nine defect structures with PBEsol, and then, with r²SCAN+rVV10, the best at each charge that the defect held. A relaxation stops, often at its first step in the second functional, once it is predicted to gain under 4 meV more in the first or 8 meV in the second, and that gain is counted. One that runs out of steps may have up to 50 meV left. The size correction (after Kumagai and Oba) uses a static permittivity of 9.7 to 10.7 by axis.", "Only the nearest neighbours are listed, so longer bonds may be left out.", "A shallow level's depth isn't the hybrid's own, since the model takes its mass and permittivity from the study in r²SCAN.", "The remaining notes are on the crystal's structure and ground state.", "The gap in r²SCAN+rVV10 is typically 20 to 30% too narrow, by our tests."], "caution": "Some of these results are doubtful; see the notes after them.", "values": {"host_band_gap_eV": 2.21, "stable_charges": [1, 0], "transition_levels": [{"charges": "+1/0", "above_valence_band_eV": 2.19, "below_conduction_band_eV": 0.03, "kind": "shallow donor"}]}, "structure": {"cell": {"a": 5.8, "c": 11.644}, "sites": [["Mg", "2a", 0, 0, 0], ["Hg", "2b", 0, 0, 0.5], ["Cd", "4d", 0, 0.5, 0.25], ["S", "8i", 0.2409, 0.2409, 0.1227]], "relaxed_in": "r²SCAN+rVV10", "starting_structure": "a calculated one from the Alexandria database"}, "ground_state": {"method": "r²SCAN+rVV10", "program": "our DFT code", "energy_above_hull_meV_per_atom": 29, "magnetic_order": "none"}, "notes_on_the_results": {"notes": ["VASP then ran HSE06 on two of the defect's structures and on the perfect cell, with the atoms held. Those are the states that were stable in r²SCAN or might become so, and the hybrid hasn't tested any other charge. The valence-band top is the perfect cell's highest level, moved by r²SCAN's step from its k-point to the true top, and the gap of 2.2 eV is HSE06's by our DFT code. These values leave out spin–orbit coupling, which hardly changes the ground state's gap.", "As the Fermi level rises through the gap, the defect's charge goes from +1 to 0. (+1/0) is shallow: no deeper state of its electron was found, and a hydrogen-like model with a calculated band mass of 0.19 free-electron masses binds it by roughly 0.026 eV. No negative state was found to be stable in the gap.", "Counting from the valence-band top, the study from r²SCAN+rVV10's energies, in the same gap, has (+1/0) shallow, about 0.026 eV from the conduction-band bottom by a hydrogen-like model.", "At a charge of +1, it has 4 S at 2.46 Å, where Cd had 4 S at 2.53 Å.", "In HSE06 some of the charge is in a band at a charge of 0, so that state is left out.", "These further numbers aren't settled. A state at a charge of 0 isn't counted, since some of the charge is in a band. If it is counted, then by HSE06's own states, at +1 and 0, (+1/0) lies 0.60 eV inside the conduction band. The energy of so spread an electron depends on the cell. At its one k-point, the perfect crystal's lowest empty level lies 0.97 eV above the conduction-band bottom, and the electron gains up to 0.11 eV by exchange with itself."]}, "run_times": {"this_property": ["Our DFT code, r²SCAN single point, 2 runs (8 atoms): 6 s (75 k-points) and 14 s (200 k-points) on 4 vCPUs (Intel Xeon 6975P-C).", "Our DFT code, r²SCAN single point with band energies, 3 runs (8 atoms): from 8 s (75 k-points, bands at 3 k-points) to 12 s (75 k-points, bands at 49 k-points) on 4 vCPUs, summing to 30 s.", "Our DFT code, HSE06 single point (8 atoms, 75 k-points): 26 s on 16 vCPUs (AMD EPYC).", "Our DFT code, r²SCAN DFPT Γ-point phonons, permittivity and Born charges with their ground state (8 atoms, 75 k-points, further k-points of its own for the field's response): 33 s on 16 vCPUs (AMD EPYC).", "pydefect, finite-size charge corrections, 15 runs: 2 to 3 s each on 4 vCPUs, summing to 31 s.", "Its runs, timed or not, include those on the perfect crystal, and the semilocal search for the defect's structures."]}}